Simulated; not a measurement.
{"step": "RuCl4* → RuCl3* + Cl*", "covered_by": "CH3*, 7 in the cell, or 7.2 a nm²", "face": "CsCl-type RuSi(110)", "about": "Part of a network of reactions for the thermal atomic layer deposition of RuSi on itself. The slab was cut from the crystal at rev-vdW-DF2's lattice (a = 2.931 Å), and is 6.3 Å thick, with its lowest 50% of atoms held and Ru and Si outermost. In rev-vdW-DF2 it had the lowest surface energy of 8 endings of 5 low-index faces that aren't polar, each in its smallest cell, at chemical potentials midway between those of the film's equilibria with its two neighbouring solids. In rev-vdW-DF2's tests of this slab with Cl, CO and an adatom, a finer k-mesh than the energies' moved an energy of adsorption by up to 0.03 eV (1.5%), a wider cell (where the site was the same) by 0.02 eV (1.1%), and more held layers by 0.04 eV (2.2%), where the percentages are of those energies' mean size. The film is taken to be this form of the crystal, though it may grow in another, or be amorphous.", "method": "Plane-wave PAW DFT in our DFT code. rev-vdW-DF2 made the structures and vibrations, from starts that learned potentials proposed, and r²SCAN+rVV10, optB88-vdW and RPBE are single points on those structures. optB88-vdW is close kin to rev-vdW-DF2, so their agreement shows little. RPBE has no dispersion, so it binds large fragments too weakly, to the slab and to each other. A star marks what is adsorbed. Energies are electronic, with no zero-point energy unless they say so. PET-MAD ran with D3 dispersion. The slab is Ru32Si32, with its lowest 32 atoms held, in a cell of 0.97 nm² by 25 Å, with a dipole correction. Its k-mesh is 2×2 shifted for structures and 3×3 for energies, which are extrapolated from a Gaussian smearing of 0.2 eV. Each energy had a search for lower electronic states. rev-vdW-DF2's also tested for a magnet, and the other methods have spin only where it found one. In a bond or a structure the slab's atoms are marked (s) and the layer's (l), and z is from the slab's highest atom under the layer alone. Atoms count as bonded within 1.22 times the sum of their covalent radii plus 0.1 Å, and hollows of different stacking aren't told apart. Wavenumbers are with the slab held still, so by the reduced mass the stretch of a bond to one of its atoms is too low, by up to about half where that atom is much the lighter. The layer is held still too, so the stretch of a heavy atom's bond to one of its light atoms can be several times too low. The layer's copies are spectators, and whatever the equation names is added to them. Every structure has that same count, which stay whole on the slab but are arranged anew, and its energy is taken against the layer alone, as its own search arranged it, which needn't be the lowest way. What is added can squeeze the spectators into the rest of a small cell, which can cost more than on a wide face at this coverage. Only a metal atom that is added, bare or in a complex, may bond to spectators, and not if one of its ligands is their like. Any other bond to one counts as another species, and so as another step. Whether such a layer would form, or last at a process's temperature, isn't tested here. Each reactant and product is at its lowest found, in a cell of its own with the whole layer. But RuCl4* was sought by landing the free molecule, so a lower form may lie behind a barrier. A path may pass through such a form, and the values still count from the given one.", "the_layer_alone_in_rev-vdW-DF2": {"copies_by_their_bonds": {"C to 1 Ru": 5, "C to 1 Si": 2}}, "search": "The learned potential PET-MAD began 18 scans and 40 guesses with the bonds half made, tried tops in 64 further arrangements of the spectators, and refined the lowest. DFT tried 2 of its lowest paths, and a lower one may exist. Moves between sites, of the spectators too, are taken to be faster than the step.", "known_errors": ["Against 15 barriers of small molecules on Ru, Rh, Ir and NiAl, derived from measurements (three are those of functionals that match molecular beams, one of them RPBE), the mean absolute error was 0.41 eV (46% of the mean size) in rev-vdW-DF2, 0.50 (55%) in r²SCAN+rVV10, 0.35 (39%) in optB88-vdW and 0.16 (18%) in RPBE. On average rev-vdW-DF2 put the 7 from the gas 0.56 eV (77%) too low, the 5 splittings on the surface 0.29 eV (31%) too low and the 3 recombinations 0.28 eV (22%) too high. In rev-vdW-DF2, 29 differences between them of over 0.2 eV (0.87 on average) were 58% off, and 86% had the right sign. So rev-vdW-DF2 missed our pass mark (0.2 eV and 25%, with differences under 50% off and 85% right in sign). RPBE met it. Trends between faces are barely tested. No measured case had a halogen, a precursor or a large ligand, or was on Mo or a silicide.", "In all 26 whole reactions that were checked against tabulated enthalpies (of metal halides, carbonyls and RuO₄), all four methods put the way from the gaseous precursor to the film too far uphill, by a mean 1.6 to 1.9 eV a molecule (47% to 57% of the mean size). Their spread doesn't show this error, and how it's shared among the steps is unknown.", "That check is of clean faces. Among spectators only two values were checked, water's binding among O on Ru and CO's barrier to burning among O on Rh (with 0.44 of a layer, against the measured 0.5), and the mean absolute error was 0.18 eV (20% of the mean size) in rev-vdW-DF2, 0.33 (37%) in r²SCAN+rVV10, 0.18 (21%) in optB88-vdW and 0.27 (30%) in RPBE. These are too few for a pass.", "A lower arrangement may exist. A fragment that is no step's reactant has seldom had such a start.", "Of 161 random states and tops on covered faces, a search twice as long from another seed found one lower by over 0.1 eV for 29 (18%), by 1.12 eV at most, and only a higher one for 25. It found one for 1 of the 2 that had none.", "In 14 random cases with no spin in the narrower cells, VASP's r²SCAN+rVV10 gave the saddles' heights over their two ends within 0.008 eV of this program's on average (1.0% of their mean size), and 0.04 eV at worst."], "outcome": "The top is a saddle that was converged on DFT's forces, with a negative curvature along its mode. DFT relaxations from its two sides gave the structures before and after it. Those could stop at 0.05 eV/Å, so either may be a shelf and no true minimum.", "top_above_the_reactants_eV": {"covered": {"rev-vdW-DF2": 0.77, "r²SCAN+rVV10": 0.89, "optB88-vdW": 0.81, "RPBE": 0.86, "range": "0.12 eV, 14% of their mean size (0.12 eV without RPBE)"}, "clean": {"rev-vdW-DF2": 0.36, "r²SCAN+rVV10": 0.35, "optB88-vdW": 0.39, "RPBE": 0.33}}, "top_above_the_free_molecule_eV": {"covered": {"rev-vdW-DF2": -1.06, "r²SCAN+rVV10": -1.45, "optB88-vdW": -0.89, "RPBE": 2.12, "range": "3.57 eV, 259% of their mean size (0.56 eV without RPBE)", "signs": "differ, but only by RPBE's"}, "clean": {"rev-vdW-DF2": -3.98, "r²SCAN+rVV10": -4.25, "optB88-vdW": -3.88, "RPBE": -2.01}}, "rise_of_the_top_from_the_clean_face_eV": {"rev-vdW-DF2": 2.92, "r²SCAN+rVV10": 2.81, "optB88-vdW": 2.99, "RPBE": 4.12, "range": "1.31 eV, 41% of their mean size (0.18 eV without RPBE)", "signs": "agree"}, "entrance": "PET-MAD pressed the molecule through the layer onto the slab and lifted it off in several ways, and DFT relaxed only the highest point of the lowest one or two, with the height of its centre held and springs that keep its bonds from stretching far, which can raise it. A point whose layer then moved by over 0.8 Å is passed over, so the easiest way in may be lower. It lay 3.5 Å from the slab, and at -0.28 eV against the free molecule in rev-vdW-DF2. So no clear barrier over the gas was seen, but the potential may hide one further in. The layer moved by up to 0.4 Å in that relaxation, so a point further in may lie higher.", "rates": {"about": "By transition-state theory, at kT/h over the highest in free energy of the top and the two sides, with no tunnelling, diffusion or count of equivalent paths. Where two fragments meet, a constant is per site, and is to be multiplied by both coverages. The adsorbate's atoms vibrate harmonically on a rigid slab, with imaginary modes and those under 50 cm⁻¹ raised to that, which understates the entropy of what is loosely bound. They leave out the layer's own vibrations and the entropy of its arrangements. The products apart have no energy here, so no rise to them is counted.", "°C": [200, 300, 400], "forward": {"rev-vdW-DF2_zero_point_change_to_the_top_eV": -0.01, "rev-vdW-DF2_prefactor_over_the_top_at_300_°C_per_s": "2.3e+12", "log10_rate_constant_per_s": {"rev-vdW-DF2": [4.2, 5.6, 6.6], "r²SCAN+rVV10": [3.0, 4.6, 5.8], "optB88-vdW": [3.8, 5.3, 6.4], "RPBE": [3.2, 4.8, 6.0], "range": [1.2, 1.0, 0.8], "range_without_RPBE": [1.2, 1.0, 0.8]}}, "from_the_gas": {"about": "Of an ideal gas that is trapped at every collision, and then either leaves or takes this step, on 15 sites a nm². It assumes a free way to where the path begins, which may be a ready hole in the layer, so the real chance may be orders of magnitude lower.", "collisions_per_site_and_s_at_10_Pa": [5200.0, 4700.0, 4300.0], "log10_chance_per_collision_if_the_way_in_is_free": {"rev-vdW-DF2": [0.0, 0.0, -0.1], "r²SCAN+rVV10": [0.0, 0.0, 0.0], "optB88-vdW": [0.0, -0.3, -1.0], "RPBE": [-30.5, -26.3, -23.4], "range": [30.5, 26.3, 23.4], "range_without_RPBE": [0.0, 0.3, 1.0]}}}, "in_rev-vdW-DF2": {"apart": {"RuCl4*": "Ru to 2 Ru and 2 Si; Cl to 1 Ru (×2); Cl to 1 Ru and 1 Si; Ru to a spectator's C"}, "along_the_path": {"before": {"eV_against_the_top_on_the_structures_mesh": -0.74, "parting_Ru1–Cl5_Å": 2.44, "bonded": "Ru to 2 Ru and 2 Si; Cl to 1 Ru (×2); Cl to 1 Ru and 1 Si; Ru to a spectator's C"}, "top": {"eV_against_the_top_on_the_structures_mesh": 0.0, "parting_Ru1–Cl5_Å": 3.87, "bonded": "Ru to 2 Ru and 2 Si; Cl to 1 Ru (×3); Ru to a spectator's C"}, "after": {"eV_against_the_top_on_the_structures_mesh": -0.03, "parting_Ru1–Cl5_Å": 4.26, "bonded": "Ru to 2 Ru and 2 Si; Cl to 1 Ru (×3); Ru to a spectator's C"}}, "at_the_top": {"bonds_to_the_slab_Å": {"Ru1–Si(s)": [2.28, 2.66], "Ru1–Ru(s)": [2.81, 2.82], "Cl2–Ru(s)": [2.53], "Cl4–Ru(s)": [2.4], "Cl5–Ru(s)": [2.45]}, "own_bonds_Å": {"Ru1–Cl2": 2.38, "Ru1–Cl3": 2.42, "Ru1–Cl4": 2.46}, "bader_charge_e": -1.56, "bader_charges_e": {"Ru1": 0.27, "Cl2": -0.43, "Cl3": -0.47, "Cl4": -0.4, "Cl5": -0.54}, "work_function_eV": {"the_layer_alone": 4.73, "with_it": 5.41}, "wavenumbers_cm-1": "52 129 141 147 166 171 181 208 210 220 222 253 271 288 299", "to_the_nearest_spectators_Å": ["Ru1–C(l) 2.01", "Cl2–H(l) 2.31", "Cl4–H(l) 2.34"], "structure_Å": "Ru1 0.00 0.00 1.21; Cl2 0.67 -2.23 1.74; Cl3 0.18 0.54 3.56; Cl4 2.38 0.49 1.61; Cl5 -3.22 -2.08 1.74; Si(s) 0.67 0.97 -0.74; Si(s) -1.17 -1.57 -0.59; Ru(s) 1.34 -1.66 -0.63; Ru(s) -2.05 0.83 -0.53; Ru(s) 3.12 0.71 -0.66; Ru(s) -3.72 -1.60 -0.61; C(l) -1.84 0.64 1.74; H(l) 2.91 -2.19 2.29; H(l) 4.43 1.27 2.42"}}, "notes": ["Each method takes the free molecule at its own lowest spin, with 0 unpaired electrons in rev-vdW-DF2, but 4 in r²SCAN+rVV10. On the surface they all began from rev-vdW-DF2's spin, so one that favours another may bind it too weakly, by up to several tenths of an eV.", "In RPBE the reactant lies above the free molecule at this structure, so barriers and rates from that state mean little there."], "doubts": ["Some of these results are doubtful; see the notes after them."], "notes_on_the_results": {"doubts": ["RuCl4*, with the layer, moves an atom of the slab by about 0.84 Å, so it doesn't simply lie on the face as that was cut.", "On a rigid slab the saddle has no imaginary mode, so its lowest one is left out of the rates.", "The top, with the layer, moves an atom of the slab by about 0.84 Å, so it doesn't simply lie on the face as that was cut."]}, "run_times": ["a search for a fragment's layers with the learned potential PET-MAD (120 atoms): 3,605 s on 16 vCPUs (AMD EPYC).", "anneals by molecular dynamics, and relaxations with a learned potential, and not DFT (92 atoms): 105 s on one shared H100.", "relaxations with a learned potential, and not DFT (92 atoms): 2 s on one shared H100.", "rev-vdW-DF2 relaxation of a slab in our DFT code, 5 runs (92 atoms): 71 to 339 s each on 16 vCPUs (AMD EPYC, Intel Xeon).", "rev-vdW-DF2 single point on a slab in our DFT code, with a search for lower electronic states, 4 runs (92 to 97 atoms): 41 to 421 s each on 16 vCPUs (AMD EPYC, Intel Xeon).", "a search for a fragment's poses with the learned potential PET-MAD (69 atoms): 687 s on 16 vCPUs (AMD EPYC).", "a search for a step's saddles with the learned potential PET-MAD, 2 runs (69 to 97 atoms): 426 to 2,254 s each on 16 vCPUs (AMD EPYC, Intel Xeon).", "a search for a fragment's poses among spectators with the learned potential PET-MAD (97 atoms): 1,976 s on 16 vCPUs (Intel Xeon).", "rev-vdW-DF2 search for a saddle and its ends in our DFT code, with the learned potential PET-MAD choosing the steps (97 atoms): 1,219 s on 16 vCPUs (Intel Xeon).", "r²SCAN+rVV10 single point on a slab in our DFT code, with a search for lower electronic states, 2 runs (92 to 97 atoms): 97 to 101 s each on 16 vCPUs (AMD EPYC).", "optB88-vdW single point on a slab in our DFT code, with a search for lower electronic states, 2 runs (92 to 97 atoms): 60 to 67 s each on 16 vCPUs (Intel Xeon).", "RPBE single point on a slab in our DFT code, with a search for lower electronic states, 2 runs (92 to 97 atoms): 31 to 33 s each on 16 vCPUs (AMD EPYC).", "rev-vdW-DF2 force constants of an adsorbate by finite differences in our DFT code (97 atoms): 459 s on 16 vCPUs (Intel Xeon)."]}